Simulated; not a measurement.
{"formula": "ZrTiC2", "space_group": "R-3m", "property": "Bader charges", "method": {"name": "r²SCAN, with Bader's analysis of the density", "program": "our DFT code", "known_error": "In our tests on over 100 crystals, our DFT code's and VASP's mean charges of an element differed by 0.01 e in the median, and by about 0.3 e at most, in perchlorates, where our DFT code's match a calculation with all the electrons."}, "notes": ["A Bader charge is not an oxidation state: in a salt it's usually smaller, and in an alloy it also counts how the atoms share the space.", "Our own script averages the atoms' charges, and gives any maximum of the density on a bond between two like atoms of a non-metal or metalloid to those atoms.", "Electrons between the atoms, as in an electride, count as an atom's unless the density has a maximum there."], "caution": "The crystal's structure or ground state is in some doubt; see the notes after the results.", "structure": {"cell": {"a": 3.209, "c": 15.635}, "sites": [["Zr", "3a", 0, 0, 0], ["Ti", "3b", 0, 0, 0.5], ["C", "6c", 0, 0, 0.2448]], "relaxed_in": "r²SCAN", "starting_structure": "a calculated one from the Materials Project"}, "values": {"mean_charges_e": {"Zr": 1.97, "Ti": 1.8, "C": -1.89}, "mean_basin_volumes_Å3": {"Zr": 11.1, "Ti": 8.2, "C": 13.6}}, "ground_state": {"method": "r²SCAN", "program": "our DFT code", "energy_above_hull_meV_per_atom": 64, "magnetic_order": "none"}, "notes_on_the_results": {"notes": ["The remaining notes are on the crystal's structure and ground state.", "Learned potentials relaxed some other structures of this formula and put them higher, and DFT didn't calculate them, so one may still be lower."]}, "run_times": {"this_property": ["Our DFT code, r²SCAN single point with Bader charges (4 atoms, 5,324 k-points): 12 s on 4 vCPUs (AMD EPYC)."]}}